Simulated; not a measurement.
{"formula": "Li2PbMgO4", "space_group": "I-4m2", "property": "electric field gradients and quadrupole couplings", "method": {"name": "r²SCAN", "program": "dft", "known_error": "In our tests on 74 crystals, 83 quadrupole couplings of various elements lay typically 10% from the measured ones, and within 25% four times in five, though small ones can be far off."}, "notes": ["The gradients are for atoms at rest. Vzz is the tensor's principal value of largest size. A coupling is the size of eQVzz/h, for the isotope's tabulated quadrupole moment Q (Stone, IAEA, INDC(NDS)-0833, 2021). A site's number counts its element's sites in the structure's order.", "Spin–orbit coupling is left out, which can move the gradients at and beside Pb. In our tests it moved some heavy elements' by next to nothing, and Bi's in Bi₂Se₃ by over half.", "We haven't compared a gradient at Pb with measurement, so the known error doesn't cover it.", "The remaining notes are on the crystal's structure and ground state.", "The gap in r²SCAN is typically 20 to 30% too narrow, by our tests."], "structure": {"cell": {"a": 4.341, "c": 8.838}, "sites": [["Li", "2a", 0, 0, 0], ["Li", "2c", 0, 0.5, 0.25], ["Pb", "2b", 0, 0, 0.5], ["Mg", "2d", 0, 0.5, 0.75], ["O", "4e", 0, 0, 0.2606], ["O", "4f", 0, 0.5, 0.5153]], "relaxed_in": "r²SCAN", "starting_structure": "a calculated one, made by putting other elements into a structure from the Materials Project or the Crystallography Open Database and relaxing it with the learned potential PET-OMat"}, "values": {"sites": {"Li1": {"Vzz_1e21_V_per_m2": 0.063, "asymmetry": 0.0, "isotope": "7Li", "quadrupole_coupling_size_MHz": 0.061, "highest_NQR_line_MHz": 0.03}, "Li2": {"Vzz_1e21_V_per_m2": 0.175, "asymmetry": 0.0, "isotope": "7Li", "quadrupole_coupling_size_MHz": 0.169, "highest_NQR_line_MHz": 0.084}, "Pb": {"Vzz_1e21_V_per_m2": -24.0, "asymmetry": 0.0}, "Mg": {"Vzz_1e21_V_per_m2": -0.92, "asymmetry": 0.0, "Vzz_axis": "along c (towards a neighbouring O)", "isotope": "25Mg", "quadrupole_coupling_size_MHz": 4.41, "highest_NQR_line_MHz": 1.32}, "O1": {"Vzz_1e21_V_per_m2": 9.76, "asymmetry": 0.23, "isotope": "17O", "quadrupole_coupling_size_MHz": 6.04, "highest_NQR_line_MHz": 1.79}, "O2": {"Vzz_1e21_V_per_m2": 9.77, "asymmetry": 0.06, "isotope": "17O", "quadrupole_coupling_size_MHz": 6.05, "highest_NQR_line_MHz": 1.81}}}, "ground_state": {"method": "r²SCAN", "program": "dft", "energy_above_hull_meV_per_atom": 11, "magnetic_order": "none"}, "run_times": {"this_property": ["r²SCAN single point with electric field gradients (8 atoms, 432 k-points): 13 s on 4 vCPUs (Intel Xeon)."]}}